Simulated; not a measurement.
{"formula": "Ca10V6O25", "space_group": "P-6", "property": "band gap under pressure", "method": {"name": "r²SCAN, from cells of slightly less and more volume with the shape and atoms relaxed, at 0 K", "program": "dft", "known_error": "In our tests of r²SCAN on nine mostly stiff crystals without moments, the gap's dE/d ln V was on average 1.0 eV from the measured one and its dE/dP 7 meV per GPa, though a soft crystal's error per GPa can be many times that."}, "notes": ["The remaining notes are on the crystal's structure and ground state.", "In our tests on thirteen oxides of pentavalent V, the gap in r²SCAN was from 13% narrower than the measured one to 30% wider, and more often wider."], "caution": "Some of these results are doubtful; see the notes after them.", "structure": {"cell": {"a": 9.943, "c": 6.86}, "sites": [["Ca", "2g", 0, 0, 0.2448], ["Ca", "2h", "1/3", "2/3", 0.2513], ["Ca", "3j", 0.459, 0.1013, 0], ["Ca", "3k", 0.3834, 0.3233, 0.5], ["V", "3j", 0.0863, 0.7201, 0], ["V", "3k", 0.0263, 0.3045, 0.5], ["O", "1e", "2/3", "1/3", 0], ["O", "3j", 0.0243, 0.8506, 0], ["O", "3j", 0.19, 0.4749, 0], ["O", "3k", 0.076, 0.8802, 0.5], ["O", "3k", 0.1581, 0.4982, 0.5], ["O", "6l", 0.0216, 0.6003, 0.1979], ["O", "6l", 0.3436, 0.097, 0.3069]], "relaxed_in": "r²SCAN", "starting_structure": "a calculated one from the Alexandria database"}, "values": {"gap_slope_with_pressure_meV_per_GPa": -6.3, "gap_slope_with_log_volume_eV": 0.37, "least_direct_gap_slope_with_log_volume_eV": 0.29, "hydrostatic_bulk_modulus_GPa": 58.3}, "ground_state": {"method": "r²SCAN", "program": "dft", "energy_above_hull_meV_per_atom": 0, "band_gap_eV": 2.68, "magnetic_order": "none"}, "notes_on_the_results": {"notes": ["With 2% less and more volume (steps of 0.02 in ln V), and the shape and atoms relaxed, the pressure changes by +1.17 and −1.16 GPa, which is a bulk modulus of 58.3 GPa. Each 1% of volume changes a by 0.55% and c by −0.09%.", "The r²SCAN gap changes by −11 meV when squeezed and by +4 meV when stretched, so dE/d ln V is 0.37 eV and dE/dP is −6.3 meV per GPa. The two sides differ, so that slope is rough.", "The least direct gap changes by −9 meV when squeezed and by +2 meV when stretched, so its dE/d ln V is 0.29 eV and its dE/dP is −4.9 meV per GPa. The two sides differ, so that slope is rough.", "Its elastic constants didn't settle whether the structure is mechanically stable, and these results are for it with its symmetry kept.", "A slope of under 1 eV in the volume is within the method's error, so even its sign is unsure.", "The remaining notes are on the crystal's structure and ground state.", "Learned potentials relaxed some other structures of this formula and put them higher, and DFT didn't calculate them, so one may still be lower."]}, "run_times": {"this_property": ["r²SCAN relaxation in a fixed cell, 7 runs (41 atoms, 96 k-points): from 55 s (4 steps) to 94 s (6 steps) on 16 vCPUs (AMD EPYC), summing to 8.4 min.", "r²SCAN single point with band energies, 3 runs (41 atoms, 36 k-points, bands at 33 k-points): 37 to 44 s each on 16 vCPUs (AMD EPYC), summing to 2.0 min.", "Together these used 2.8 vCPU-hours."]}}